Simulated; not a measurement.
{"series": "The ions of NiX, in the gas", "what_changes": "the ligand X", "about": "These values are gathered from the members' own records, and the series may have further members that aren't given here. A pair of members is compared in the methods that have both. The methods disagree on it if two put it in opposite orders, each by more than any stated margin, and it's otherwise too close to tell if one is within that margin. Signs are counted likewise. A percentage is null where the mean size is within the margin. Agreement between methods doesn't show that they're right.", "quantities": [{"quantity": "the vertical ionisation energy, in eV", "methods_and_checks": ["Single points in PySCF, in a triple-zeta basis with diffuse functions (quadruple zeta for CCSD(T)), on ωB97X-D3(BJ) structures, with a shared spin–orbit shift and, unless the value is vertical, zero-point energy. A member may never have been made. The check that follows covers only the members that are marked as within it. On 24 measured vertical ionisation energies of transition metals' compounds (d⁰ and d¹⁰ halides and oxides, metallocenes and two carbonyls), ωB97M-V is off by a mean of 0.22 eV (2.3%), which passes the limit of 5% that was set beforehand, as do its trends."], "members": [{"member": "NiCp (X = Cp)", "note": "It's within the check.", "ωB97M-V": 6.87, "PBE0-D3(BJ)": 6.71, "r²SCAN-D4": 6.56, "B2GP-PLYP-D3(BJ)": 7.35, "CCSD(T)": 6.89}, {"member": "Ni(MeCp) (X = MeCp, methylcyclopentadienyl)", "note": "It's within the check.", "ωB97M-V": 6.68, "PBE0-D3(BJ)": 6.51, "r²SCAN-D4": 6.35, "B2GP-PLYP-D3(BJ)": 7.16, "CCSD(T)": 6.7}, {"member": "Ni(EtCp) (X = EtCp, ethylcyclopentadienyl)", "note": "It's within the check.", "ωB97M-V": 6.65, "PBE0-D3(BJ)": 6.48, "r²SCAN-D4": 6.32, "B2GP-PLYP-D3(BJ)": 7.13, "CCSD(T)": 6.67}, {"member": "Ni(allyl) (X = allyl, allyl)", "note": "In ωB97M-V, Ni(allyl)⁺ at the neutral's structure is a mixture of spins (⟨S²⟩ is 0.35, against 0.00 for a pure singlet), and no energy is corrected for that.", "ωB97M-V": 6.87, "PBE0-D3(BJ)": 6.87, "r²SCAN-D4": 6.82, "B2GP-PLYP-D3(BJ)": 6.99, "CCSD(T)": 6.78}, {"member": "NiH (X = H)", "note": "In the reference determinant of B2GP-PLYP-D3(BJ), NiH is a mixture of spins (⟨S²⟩ is 1.41, against 0.75 for a pure doublet), which makes B2GP-PLYP-D3(BJ) less sure.", "ωB97M-V": 8.58, "PBE0-D3(BJ)": 8.49, "r²SCAN-D4": 8.53, "B2GP-PLYP-D3(BJ)": 8.14, "CCSD(T)": 8.59}, {"member": "NiMe (X = Me)", "note": "In the reference determinant of B2GP-PLYP-D3(BJ), NiMe is a mixture of spins (⟨S²⟩ is 1.45, against 0.75 for a pure doublet), which makes B2GP-PLYP-D3(BJ) less sure.", "ωB97M-V": 8.11, "PBE0-D3(BJ)": 7.97, "r²SCAN-D4": 8.03, "B2GP-PLYP-D3(BJ)": 7.66, "CCSD(T)": 8.12}, {"member": "NiF (X = F)", "note": "In r²SCAN-D4, NiF slid away from the electronic state that it started in.", "ωB97M-V": 9.35, "PBE0-D3(BJ)": 9.24, "r²SCAN-D4": 9.27, "B2GP-PLYP-D3(BJ)": 9.74, "CCSD(T)": 9.4}, {"member": "NiCl (X = Cl)", "note": "In r²SCAN-D4, NiCl⁺ at the neutral's structure slid away from the electronic state that it started in. The lowest state of NiCl⁺ at the neutral's structure differs from the neutral's by more than one electron's orbital, so a spectrum's first strong band may be another's. Its own record has more doubts.", "ωB97M-V": 9.26, "PBE0-D3(BJ)": 9.09, "r²SCAN-D4": 8.88, "B2GP-PLYP-D3(BJ)": 8.75, "CCSD(T)": 9.24}, {"member": "NiBr (X = Br)", "note": "In r²SCAN-D4, NiBr⁺ at the neutral's structure slid away from the electronic state that it started in.", "ωB97M-V": 9.03, "PBE0-D3(BJ)": 8.84, "r²SCAN-D4": 8.57, "B2GP-PLYP-D3(BJ)": 9.57, "CCSD(T)": 9.09}, {"member": "NiI (X = I)", "note": "The double hybrid lies 0.69 eV outside the other functionals' range for this value. Either side may be wrong, as where one determinant describes a species badly. The spin–orbit shift, which is only rough for a transition metal's ions, is 0.17 eV for this value. Its own record has more doubts.", "ωB97M-V": 8.59, "PBE0-D3(BJ)": 8.43, "r²SCAN-D4": 8.12, "B2GP-PLYP-D3(BJ)": 9.28, "CCSD(T)": 8.66}, {"member": "Ni(NH2) (X = NH2, amido)", "note": "In the reference determinant of CCSD(T), Ni(NH2) is a mixture of spins (⟨S²⟩ is 1.24, against 0.75 for a pure doublet), which makes CCSD(T) and B2GP-PLYP-D3(BJ) less sure. In B2GP-PLYP-D3(BJ), Ni(NH2) slid away from the electronic state that it started in.", "ωB97M-V": 7.55, "PBE0-D3(BJ)": 7.47, "r²SCAN-D4": 7.56, "B2GP-PLYP-D3(BJ)": 7.01, "CCSD(T)": 7.61}, {"member": "Ni(NMe2) (X = NMe2, dimethylamido)", "note": "The double hybrid lies 0.77 eV outside the other functionals' range for this value. Either side may be wrong, as where one determinant describes a species badly. In the reference determinant of CCSD(T), Ni(NMe2) is a mixture of spins (⟨S²⟩ is 1.38, against 0.75 for a pure doublet), which makes CCSD(T) and B2GP-PLYP-D3(BJ) less sure. Its own record has more doubts.", "ωB97M-V": 6.77, "PBE0-D3(BJ)": 6.7, "r²SCAN-D4": 6.88, "B2GP-PLYP-D3(BJ)": 5.93, "CCSD(T)": 6.81}, {"member": "Ni(OH) (X = OH, hydroxo)", "note": "In the reference determinant of CCSD(T), Ni(OH) is a mixture of spins (⟨S²⟩ is 1.36, against 0.75 for a pure doublet), which makes CCSD(T) and B2GP-PLYP-D3(BJ) less sure. In B2GP-PLYP-D3(BJ), Ni(OH) slid away from the electronic state that it started in.", "ωB97M-V": 8.47, "PBE0-D3(BJ)": 8.41, "r²SCAN-D4": 8.4, "B2GP-PLYP-D3(BJ)": 8.18, "CCSD(T)": 8.49}, {"member": "Ni(OMe) (X = OMe, methoxo)", "note": "In the reference determinant of CCSD(T), Ni(OMe) is a mixture of spins (⟨S²⟩ is 1.41, against 0.75 for a pure doublet), which makes CCSD(T) and B2GP-PLYP-D3(BJ) less sure. In B2GP-PLYP-D3(BJ), Ni(OMe) slid away from the electronic state that it started in.", "ωB97M-V": 7.99, "PBE0-D3(BJ)": 7.88, "r²SCAN-D4": 7.82, "B2GP-PLYP-D3(BJ)": 7.81, "CCSD(T)": 7.99}, {"member": "Ni(O2CH) (X = O2CH, formato)", "ωB97M-V": 8.48, "PBE0-D3(BJ)": 8.37, "r²SCAN-D4": 8.26, "B2GP-PLYP-D3(BJ)": 8.91, "CCSD(T)": 8.62}, {"member": "Ni(OAc) (X = OAc, acetato)", "ωB97M-V": 8.13, "PBE0-D3(BJ)": 8.0, "r²SCAN-D4": 7.9, "B2GP-PLYP-D3(BJ)": 8.57, "CCSD(T)": 8.29}, {"member": "Ni(acac) (X = acac, acetylacetonato)", "ωB97M-V": 7.36, "PBE0-D3(BJ)": 7.25, "r²SCAN-D4": 7.22, "B2GP-PLYP-D3(BJ)": 7.85}, {"member": "Ni(iPr-amd) (X = iPr-amd, N,N'-diisopropylacetamidinato)", "ωB97M-V": 6.47, "PBE0-D3(BJ)": 6.28, "r²SCAN-D4": 6.13, "B2GP-PLYP-D3(BJ)": 6.5}, {"member": "Ni(dmap) (X = dmap, 1-dimethylamino-2-propoxo)", "note": "In the reference determinant of B2GP-PLYP-D3(BJ), Ni(dmap) is a mixture of spins (⟨S²⟩ is 1.64, against 0.75 for a pure doublet), which makes B2GP-PLYP-D3(BJ) less sure. In B2GP-PLYP-D3(BJ), Ni(dmap) slid away from the electronic state that it started in.", "ωB97M-V": 6.6, "PBE0-D3(BJ)": 6.43, "r²SCAN-D4": 6.31, "B2GP-PLYP-D3(BJ)": 6.03}, {"member": "Ni(dmamp) (X = dmamp, 1-dimethylamino-2-methyl-2-propoxo)", "note": "In B2GP-PLYP-D3(BJ), Ni(dmamp)⁺ at the neutral's structure slid away from the electronic state that it started in. In the reference determinant of B2GP-PLYP-D3(BJ), Ni(dmamp) is a mixture of spins (⟨S²⟩ is 1.64, against 0.75 for a pure doublet), which makes B2GP-PLYP-D3(BJ) less sure. Its own record has more doubts.", "ωB97M-V": 6.57, "PBE0-D3(BJ)": 6.39, "r²SCAN-D4": 6.28, "B2GP-PLYP-D3(BJ)": 6.0}], "agreement": {"margin": 0.05, "all methods": {"on_each_member's_sign": {"agree": 20, "disagree": 0}, "on_each_pair's_order": {"agree": 152, "disagree": 29, "too_close_to_tell": 9}}, "PBE0-D3(BJ) against ωB97M-V": {"on_each_member's_sign": {"agree": 20, "disagree": 0}, "on_each_pair's_order": {"agree": 181, "disagree": 0, "too_close_to_tell": 9}, "mean_difference": -0.129, "mean_absolute_difference_as_percent_of_the_mean_size": 1.7, "mean_absolute_difference_in_changes_between_members_as_percent_of_their_mean_size": 5.0}, "r²SCAN-D4 against ωB97M-V": {"on_each_member's_sign": {"agree": 20, "disagree": 0}, "on_each_pair's_order": {"agree": 176, "disagree": 4, "too_close_to_tell": 10}, "mean_difference": -0.209, "mean_absolute_difference_as_percent_of_the_mean_size": 2.9, "mean_absolute_difference_in_changes_between_members_as_percent_of_their_mean_size": 16.3}, "B2GP-PLYP-D3(BJ) against ωB97M-V": {"on_each_member's_sign": {"agree": 20, "disagree": 0}, "on_each_pair's_order": {"agree": 159, "disagree": 21, "too_close_to_tell": 10}, "mean_difference": 0.009, "mean_absolute_difference_as_percent_of_the_mean_size": 5.8, "mean_absolute_difference_in_changes_between_members_as_percent_of_their_mean_size": 49.4}, "CCSD(T) against ωB97M-V": {"on_each_member's_sign": {"agree": 16, "disagree": 0}, "on_each_pair's_order": {"agree": 112, "disagree": 0, "too_close_to_tell": 8}, "mean_difference": 0.0356, "mean_absolute_difference_as_percent_of_the_mean_size": 0.6, "mean_absolute_difference_in_changes_between_members_as_percent_of_their_mean_size": 5.7}}}, {"quantity": "the adiabatic ionisation energy, in eV", "methods_and_checks": ["Single points in PySCF, in a triple-zeta basis with diffuse functions (quadruple zeta for CCSD(T)), on ωB97X-D3(BJ) structures, with a shared spin–orbit shift and, unless the value is vertical, zero-point energy. A member may never have been made. Each ion has the lowest form that any start reached. Other isomers weren't searched for, and may lie lower. The check that follows covers only the members that are marked as within it. On 23 measured adiabatic ionisation energies of transition metals' compounds (small oxides, carbonyls, Cp compounds and three monofluorides), ωB97M-V is off by a mean of 0.22 eV (2.9%), which passes the limit of 5% that was set beforehand, as do its trends."], "members": [{"member": "NiCp (X = Cp)", "note": "It's within the check. ", "ωB97M-V": 6.92, "PBE0-D3(BJ)": 6.77, "r²SCAN-D4": 6.61, "B2GP-PLYP-D3(BJ)": 7.4, "CCSD(T)": 6.93}, {"member": "Ni(MeCp) (X = MeCp, methylcyclopentadienyl)", "note": "It's within the check. The methods disagree on the spin of Ni(MeCp)⁺: the singlet is lower in B2GP-PLYP-D3(BJ), by up to 0.11 eV. The relaxed Ni(MeCp)⁺ is taken as the triplet in every method. ", "ωB97M-V": 6.71, "PBE0-D3(BJ)": 6.54, "r²SCAN-D4": 6.37, "B2GP-PLYP-D3(BJ)": 7.19, "CCSD(T)": 6.73}, {"member": "Ni(EtCp) (X = EtCp, ethylcyclopentadienyl)", "note": "It's within the check. The methods disagree on the spin of Ni(EtCp)⁺: the singlet is lower in B2GP-PLYP-D3(BJ), by up to 0.13 eV. The relaxed Ni(EtCp)⁺ is taken as the triplet in every method. ", "ωB97M-V": 6.67, "PBE0-D3(BJ)": 6.5, "r²SCAN-D4": 6.33, "B2GP-PLYP-D3(BJ)": 7.18, "CCSD(T)": 6.69}, {"member": "Ni(allyl) (X = allyl, allyl)", "ωB97M-V": 6.73, "PBE0-D3(BJ)": 6.76, "r²SCAN-D4": 6.62, "B2GP-PLYP-D3(BJ)": 6.29, "CCSD(T)": 6.39}, {"member": "NiH (X = H)", "note": "In the reference determinant of B2GP-PLYP-D3(BJ), NiH is a mixture of spins (⟨S²⟩ is 1.41, against 0.75 for a pure doublet), which makes B2GP-PLYP-D3(BJ) less sure.", "ωB97M-V": 8.58, "PBE0-D3(BJ)": 8.49, "r²SCAN-D4": 8.54, "B2GP-PLYP-D3(BJ)": 8.14, "CCSD(T)": 8.59}, {"member": "NiMe (X = Me)", "note": "In the reference determinant of B2GP-PLYP-D3(BJ), NiMe is a mixture of spins (⟨S²⟩ is 1.45, against 0.75 for a pure doublet), which makes B2GP-PLYP-D3(BJ) less sure.", "ωB97M-V": 8.09, "PBE0-D3(BJ)": 7.94, "r²SCAN-D4": 7.98, "B2GP-PLYP-D3(BJ)": 7.65, "CCSD(T)": 8.09}, {"member": "NiF (X = F)", "note": "In r²SCAN-D4, NiF slid away from the electronic state that it started in.", "ωB97M-V": 9.22, "PBE0-D3(BJ)": 9.1, "r²SCAN-D4": 9.16, "B2GP-PLYP-D3(BJ)": 9.61, "CCSD(T)": 9.23}, {"member": "NiCl (X = Cl)", "note": "In the reference determinant of B2GP-PLYP-D3(BJ), NiCl is a mixture of spins (⟨S²⟩ is 1.59, against 0.75 for a pure doublet), which makes B2GP-PLYP-D3(BJ) less sure. In ωB97M-V and B2GP-PLYP-D3(BJ), NiCl slid away from the electronic state that it started in.", "ωB97M-V": 9.22, "PBE0-D3(BJ)": 9.05, "r²SCAN-D4": 8.82, "B2GP-PLYP-D3(BJ)": 8.7, "CCSD(T)": 9.17}, {"member": "NiBr (X = Br)", "note": "The methods disagree on the spin of NiBr⁺: the singlet is lower in B2GP-PLYP-D3(BJ), by up to 0.05 eV. The relaxed NiBr⁺ is taken as the triplet in every method.", "ωB97M-V": 9.01, "PBE0-D3(BJ)": 8.83, "r²SCAN-D4": 8.55, "B2GP-PLYP-D3(BJ)": 9.56, "CCSD(T)": 9.07}, {"member": "NiI (X = I)", "note": "The methods disagree on the spin of NiI⁺: the singlet is lower in B2GP-PLYP-D3(BJ), by up to 0.43 eV. The relaxed NiI⁺ is taken as the triplet in every method. The double hybrid lies 0.69 eV outside the other functionals' range for this value. Either side may be wrong, as where one determinant describes a species badly. Its own record has more doubts.", "ωB97M-V": 8.59, "PBE0-D3(BJ)": 8.43, "r²SCAN-D4": 8.12, "B2GP-PLYP-D3(BJ)": 9.28, "CCSD(T)": 8.66}, {"member": "Ni(NH2) (X = NH2, amido)", "note": "The double hybrid lies 0.85 eV outside the other functionals' range for this value. Either side may be wrong, as where one determinant describes a species badly. In the reference determinant of CCSD(T), Ni(NH2) is a mixture of spins (⟨S²⟩ is 1.24, against 0.75 for a pure doublet), which makes CCSD(T) and B2GP-PLYP-D3(BJ) less sure. Its own record has more doubts.", "ωB97M-V": 7.58, "PBE0-D3(BJ)": 7.5, "r²SCAN-D4": 7.58, "B2GP-PLYP-D3(BJ)": 6.65, "CCSD(T)": 7.63}, {"member": "Ni(NMe2) (X = NMe2, dimethylamido)", "note": "The double hybrid lies 0.79 eV outside the other functionals' range for this value. Either side may be wrong, as where one determinant describes a species badly. In the reference determinant of CCSD(T), Ni(NMe2) is a mixture of spins (⟨S²⟩ is 1.38, against 0.75 for a pure doublet), which makes CCSD(T) and B2GP-PLYP-D3(BJ) less sure. Its own record has more doubts.", "ωB97M-V": 6.7, "PBE0-D3(BJ)": 6.66, "r²SCAN-D4": 6.88, "B2GP-PLYP-D3(BJ)": 5.87, "CCSD(T)": 6.8}, {"member": "Ni(OH) (X = OH, hydroxo)", "note": "In the reference determinant of CCSD(T), Ni(OH) is a mixture of spins (⟨S²⟩ is 1.36, against 0.75 for a pure doublet), which makes CCSD(T) and B2GP-PLYP-D3(BJ) less sure. In B2GP-PLYP-D3(BJ), Ni(OH) slid away from the electronic state that it started in.", "ωB97M-V": 8.36, "PBE0-D3(BJ)": 8.31, "r²SCAN-D4": 8.31, "B2GP-PLYP-D3(BJ)": 8.06, "CCSD(T)": 8.35}, {"member": "Ni(OMe) (X = OMe, methoxo)", "note": "In the reference determinant of CCSD(T), Ni(OMe) is a mixture of spins (⟨S²⟩ is 1.41, against 0.75 for a pure doublet), which makes CCSD(T) and B2GP-PLYP-D3(BJ) less sure. In B2GP-PLYP-D3(BJ), Ni(OMe) slid away from the electronic state that it started in.", "ωB97M-V": 7.86, "PBE0-D3(BJ)": 7.76, "r²SCAN-D4": 7.7, "B2GP-PLYP-D3(BJ)": 7.61, "CCSD(T)": 7.83}, {"member": "Ni(O2CH) (X = O2CH, formato)", "ωB97M-V": 8.32, "PBE0-D3(BJ)": 8.22, "r²SCAN-D4": 8.12, "B2GP-PLYP-D3(BJ)": 8.75, "CCSD(T)": 8.42}, {"member": "Ni(OAc) (X = OAc, acetato)", "ωB97M-V": 7.94, "PBE0-D3(BJ)": 7.82, "r²SCAN-D4": 7.73, "B2GP-PLYP-D3(BJ)": 8.39, "CCSD(T)": 8.07}, {"member": "Ni(acac) (X = acac, acetylacetonato)", "ωB97M-V": 7.24, "PBE0-D3(BJ)": 7.14, "r²SCAN-D4": 7.1, "B2GP-PLYP-D3(BJ)": 7.71}, {"member": "Ni(iPr-amd) (X = iPr-amd, N,N'-diisopropylacetamidinato)", "ωB97M-V": 6.29, "PBE0-D3(BJ)": 6.1, "r²SCAN-D4": 5.94, "B2GP-PLYP-D3(BJ)": 6.32}, {"member": "Ni(dmap) (X = dmap, 1-dimethylamino-2-propoxo)", "note": "In the reference determinant of B2GP-PLYP-D3(BJ), Ni(dmap) is a mixture of spins (⟨S²⟩ is 1.64, against 0.75 for a pure doublet), which makes B2GP-PLYP-D3(BJ) less sure. In B2GP-PLYP-D3(BJ), Ni(dmap) slid away from the electronic state that it started in.", "ωB97M-V": 6.43, "PBE0-D3(BJ)": 6.27, "r²SCAN-D4": 6.16, "B2GP-PLYP-D3(BJ)": 5.81}, {"member": "Ni(dmamp) (X = dmamp, 1-dimethylamino-2-methyl-2-propoxo)", "note": "In the reference determinant of B2GP-PLYP-D3(BJ), Ni(dmamp) is a mixture of spins (⟨S²⟩ is 1.64, against 0.75 for a pure doublet), which makes B2GP-PLYP-D3(BJ) less sure. In B2GP-PLYP-D3(BJ), Ni(dmamp) slid away from the electronic state that it started in.", "ωB97M-V": 6.37, "PBE0-D3(BJ)": 6.2, "r²SCAN-D4": 6.09, "B2GP-PLYP-D3(BJ)": 5.73}], "agreement": {"margin": 0.05, "all methods": {"on_each_member's_sign": {"agree": 20, "disagree": 0}, "on_each_pair's_order": {"agree": 156, "disagree": 24, "too_close_to_tell": 10}}, "PBE0-D3(BJ) against ωB97M-V": {"on_each_member's_sign": {"agree": 20, "disagree": 0}, "on_each_pair's_order": {"agree": 181, "disagree": 0, "too_close_to_tell": 9}, "mean_difference": -0.122, "mean_absolute_difference_as_percent_of_the_mean_size": 1.6, "mean_absolute_difference_in_changes_between_members_as_percent_of_their_mean_size": 5.3}, "r²SCAN-D4 against ωB97M-V": {"on_each_member's_sign": {"agree": 20, "disagree": 0}, "on_each_pair's_order": {"agree": 176, "disagree": 2, "too_close_to_tell": 12}, "mean_difference": -0.206, "mean_absolute_difference_as_percent_of_the_mean_size": 2.9, "mean_absolute_difference_in_changes_between_members_as_percent_of_their_mean_size": 16.6}, "B2GP-PLYP-D3(BJ) against ωB97M-V": {"on_each_member's_sign": {"agree": 20, "disagree": 0}, "on_each_pair's_order": {"agree": 162, "disagree": 16, "too_close_to_tell": 12}, "mean_difference": -0.0465, "mean_absolute_difference_as_percent_of_the_mean_size": 6.5, "mean_absolute_difference_in_changes_between_members_as_percent_of_their_mean_size": 53.0}, "CCSD(T) against ωB97M-V": {"on_each_member's_sign": {"agree": 16, "disagree": 0}, "on_each_pair's_order": {"agree": 110, "disagree": 1, "too_close_to_tell": 9}, "mean_difference": 0.00937, "mean_absolute_difference_as_percent_of_the_mean_size": 0.8, "mean_absolute_difference_in_changes_between_members_as_percent_of_their_mean_size": 9.1}}}, {"quantity": "the adiabatic electron affinity, in eV", "methods_and_checks": ["Single points in PySCF, in a triple-zeta basis with diffuse functions (quadruple zeta for CCSD(T)), on ωB97X-D3(BJ) structures, with a shared spin–orbit shift and, unless the value is vertical, zero-point energy. A member may never have been made. Each ion has the lowest form that any start reached. Other isomers weren't searched for, and may lie lower. The check that follows covers only the members that are marked as within it. On 36 measured adiabatic electron affinities of transition metals' compounds (mostly oxides and carbonyls, with only two halides), ωB97M-V is off by a mean of 0.20 eV (9.8%), which passes the limit of 12% that was set beforehand, as do its trends."], "members": [{"member": "NiCp (X = Cp)", "note": "The singlet of NiCp⁻ lies too close to its triplet to be sure of its spin.", "ωB97M-V": 0.61, "PBE0-D3(BJ)": 0.75, "r²SCAN-D4": 0.9, "B2GP-PLYP-D3(BJ)": 0.7, "CCSD(T)": 0.73}, {"member": "Ni(MeCp) (X = MeCp, methylcyclopentadienyl)", "note": "The singlet of Ni(MeCp)⁻ lies too close to its triplet to be sure of its spin.", "ωB97M-V": 0.61, "PBE0-D3(BJ)": 0.75, "r²SCAN-D4": 0.9, "B2GP-PLYP-D3(BJ)": 0.71, "CCSD(T)": 0.74}, {"member": "Ni(EtCp) (X = EtCp, ethylcyclopentadienyl)", "note": "The singlet of Ni(EtCp)⁻ lies too close to its triplet to be sure of its spin.", "ωB97M-V": 0.59, "PBE0-D3(BJ)": 0.73, "r²SCAN-D4": 0.87, "B2GP-PLYP-D3(BJ)": 0.69, "CCSD(T)": 0.7}, {"member": "Ni(allyl) (X = allyl, allyl)", "ωB97M-V": 0.56, "PBE0-D3(BJ)": 0.7, "r²SCAN-D4": 0.79, "B2GP-PLYP-D3(BJ)": 0.69, "CCSD(T)": 0.7}, {"member": "NiH (X = H)", "note": "The methods disagree on the spin of NiH⁻: the singlet is lower in B2GP-PLYP-D3(BJ), by up to 0.58 eV. The relaxed NiH⁻ is taken as the triplet in every method. In B2GP-PLYP-D3(BJ) the vertical affinity is above the adiabatic one, by up to 0.14 eV in electronic energy, which a method's own lowest structures and states couldn't give. These are single points on ωB97X-D3(BJ)'s, so at least one of the two values is poor there. Its own record has more doubts.", "ωB97M-V": 0.34, "PBE0-D3(BJ)": 0.47, "r²SCAN-D4": 0.61, "B2GP-PLYP-D3(BJ)": 0.38, "CCSD(T)": 0.43}, {"member": "NiMe (X = Me)", "note": "The methods disagree on the spin of NiMe⁻: the singlet is lower in B2GP-PLYP-D3(BJ), by up to 0.56 eV. The relaxed NiMe⁻ is taken as the triplet in every method. In the reference determinant of B2GP-PLYP-D3(BJ), NiMe is a mixture of spins (⟨S²⟩ is 1.45, against 0.75 for a pure doublet), which makes B2GP-PLYP-D3(BJ) less sure.", "ωB97M-V": 0.37, "PBE0-D3(BJ)": 0.47, "r²SCAN-D4": 0.59, "B2GP-PLYP-D3(BJ)": 0.52, "CCSD(T)": 0.42}, {"member": "NiF (X = F)", "note": "The methods disagree on the spin of NiF⁻: the singlet is lower in B2GP-PLYP-D3(BJ), by up to 0.20 eV. The relaxed NiF⁻ is taken as the triplet in every method. In r²SCAN-D4, NiF slid away from the electronic state that it started in. Its own record has more doubts.", "ωB97M-V": 1.43, "PBE0-D3(BJ)": 1.52, "r²SCAN-D4": 1.64, "B2GP-PLYP-D3(BJ)": 0.96, "CCSD(T)": 1.41}, {"member": "NiCl (X = Cl)", "note": "The methods disagree on the spin of NiCl⁻: the singlet is lower in B2GP-PLYP-D3(BJ), by up to 0.49 eV. The relaxed NiCl⁻ is taken as the triplet in every method. In B2GP-PLYP-D3(BJ) the adiabatic affinity is above the vertical detachment energy, by up to 0.77 eV in electronic energy, which a method's own lowest structures and states couldn't give. These are single points on ωB97X-D3(BJ)'s, so at least one of the two values is poor there. Its own record has more doubts.", "ωB97M-V": 1.34, "PBE0-D3(BJ)": 1.44, "r²SCAN-D4": 1.64, "B2GP-PLYP-D3(BJ)": 1.67, "CCSD(T)": 1.4}, {"member": "NiBr (X = Br)", "note": "The methods disagree on the spin of NiBr⁻: the singlet is lower in B2GP-PLYP-D3(BJ), by up to 0.55 eV. The relaxed NiBr⁻ is taken as the triplet in every method. The double hybrid lies 0.73 eV outside the other functionals' range for this value. Either side may be wrong, as where one determinant describes a species badly. Its own record has more doubts.", "ωB97M-V": 1.35, "PBE0-D3(BJ)": 1.44, "r²SCAN-D4": 1.65, "B2GP-PLYP-D3(BJ)": 0.62, "CCSD(T)": 1.34}, {"member": "NiI (X = I)", "note": "The methods disagree on the spin of NiI⁻: the singlet is lower in B2GP-PLYP-D3(BJ), by up to 0.68 eV. The relaxed NiI⁻ is taken as the triplet in every method. The double hybrid lies 0.86 eV outside the other functionals' range for this value. Either side may be wrong, as where one determinant describes a species badly. Its own record has more doubts.", "ωB97M-V": 1.36, "PBE0-D3(BJ)": 1.44, "r²SCAN-D4": 1.65, "B2GP-PLYP-D3(BJ)": 0.5, "CCSD(T)": 1.36}, {"member": "Ni(NH2) (X = NH2, amido)", "note": "The methods disagree on the spin of Ni(NH2)⁻: the singlet is lower in B2GP-PLYP-D3(BJ), by up to 0.45 eV. The relaxed Ni(NH2)⁻ is taken as the triplet in every method. In the reference determinant of CCSD(T), Ni(NH2) is a mixture of spins (⟨S²⟩ is 1.24, against 0.75 for a pure doublet), which makes CCSD(T) and B2GP-PLYP-D3(BJ) less sure. Its own record has more doubts.", "ωB97M-V": 0.69, "PBE0-D3(BJ)": 0.79, "r²SCAN-D4": 0.83, "B2GP-PLYP-D3(BJ)": 1.05, "CCSD(T)": 0.69}, {"member": "Ni(NMe2) (X = NMe2, dimethylamido)", "note": "The methods disagree on the spin of Ni(NMe2)⁻: the singlet is lower in B2GP-PLYP-D3(BJ), by up to 0.52 eV. The relaxed Ni(NMe2)⁻ is taken as the triplet in every method. In the reference determinant of CCSD(T), Ni(NMe2) is a mixture of spins (⟨S²⟩ is 1.38, against 0.75 for a pure doublet), which makes CCSD(T) and B2GP-PLYP-D3(BJ) less sure. Its own record has more doubts.", "ωB97M-V": 0.78, "PBE0-D3(BJ)": 0.88, "r²SCAN-D4": 0.85, "B2GP-PLYP-D3(BJ)": 0.97, "CCSD(T)": 0.85}, {"member": "Ni(OH) (X = OH, hydroxo)", "note": "The methods disagree on the spin of Ni(OH)⁻: the singlet is lower in B2GP-PLYP-D3(BJ), by up to 0.42 eV. The relaxed Ni(OH)⁻ is taken as the triplet in every method. In the reference determinant of CCSD(T), Ni(OH) is a mixture of spins (⟨S²⟩ is 1.36, against 0.75 for a pure doublet), which makes CCSD(T) and B2GP-PLYP-D3(BJ) less sure. Its own record has more doubts.", "ωB97M-V": 0.98, "PBE0-D3(BJ)": 1.09, "r²SCAN-D4": 1.17, "B2GP-PLYP-D3(BJ)": 1.17, "CCSD(T)": 1.08}, {"member": "Ni(OMe) (X = OMe, methoxo)", "note": "The methods disagree on the spin of Ni(OMe)⁻: the singlet is lower in B2GP-PLYP-D3(BJ), by up to 0.29 eV. The relaxed Ni(OMe)⁻ is taken as the triplet in every method. In the reference determinant of CCSD(T), Ni(OMe) is a mixture of spins (⟨S²⟩ is 1.41, against 0.75 for a pure doublet), which makes CCSD(T) and B2GP-PLYP-D3(BJ) less sure. Its own record has more doubts.", "ωB97M-V": 1.14, "PBE0-D3(BJ)": 1.13, "r²SCAN-D4": 1.19, "B2GP-PLYP-D3(BJ)": 1.37, "CCSD(T)": 1.16}, {"member": "Ni(O2CH) (X = O2CH, formato)", "note": "In CCSD(T) the vertical affinity is above the adiabatic one, by up to 0.15 eV in electronic energy, which a method's own lowest structures and states couldn't give. These are single points on ωB97X-D3(BJ)'s, so at least one of the two values is poor there. The singlet of Ni(O2CH)⁻ lies too close to its triplet to be sure of its spin.", "ωB97M-V": 0.8, "PBE0-D3(BJ)": 0.95, "r²SCAN-D4": 1.06, "B2GP-PLYP-D3(BJ)": 0.89, "CCSD(T)": 0.6}, {"member": "Ni(OAc) (X = OAc, acetato)", "note": "In CCSD(T) the vertical affinity is above the adiabatic one, by up to 0.15 eV in electronic energy, which a method's own lowest structures and states couldn't give. These are single points on ωB97X-D3(BJ)'s, so at least one of the two values is poor there. The singlet of Ni(OAc)⁻ lies too close to its triplet to be sure of its spin.", "ωB97M-V": 0.69, "PBE0-D3(BJ)": 0.84, "r²SCAN-D4": 0.93, "B2GP-PLYP-D3(BJ)": 0.78, "CCSD(T)": 0.5}, {"member": "Ni(acac) (X = acac, acetylacetonato)", "ωB97M-V": 0.23, "PBE0-D3(BJ)": 0.36, "r²SCAN-D4": 0.51, "B2GP-PLYP-D3(BJ)": 0.26}, {"member": "Ni(iPr-amd) (X = iPr-amd, N,N'-diisopropylacetamidinato)", "note": "Ni(iPr-amd)⁻ has 1 stretched or broken Ni–N bond (4.15 Å). So this value isn't comparable with an intact ion's. In ωB97M-V, Ni(iPr-amd)⁻ is a mixture of spins (⟨S²⟩ is 0.89, against 0.00 for a pure singlet), and no energy is corrected for that. The run of Ni(iPr-amd)⁻ with spin–orbit coupling didn't converge in its own spin, so its values lack that shift.", "ωB97M-V": 0.44, "PBE0-D3(BJ)": 0.46, "r²SCAN-D4": 0.54, "B2GP-PLYP-D3(BJ)": 0.36}, {"member": "Ni(dmap) (X = dmap, 1-dimethylamino-2-propoxo)", "note": "The methods disagree on the spin of Ni(dmap)⁻: the singlet is lower in B2GP-PLYP-D3(BJ), by up to 0.66 eV. The relaxed Ni(dmap)⁻ is taken as the triplet in every method. In the reference determinant of B2GP-PLYP-D3(BJ), Ni(dmap) is a mixture of spins (⟨S²⟩ is 1.64, against 0.75 for a pure doublet), which makes B2GP-PLYP-D3(BJ) less sure. Its own record has more doubts.", "ωB97M-V": 0.26, "PBE0-D3(BJ)": 0.39, "r²SCAN-D4": 0.5, "B2GP-PLYP-D3(BJ)": 0.52}, {"member": "Ni(dmamp) (X = dmamp, 1-dimethylamino-2-methyl-2-propoxo)", "note": "The methods disagree on the spin of Ni(dmamp)⁻: the singlet is lower in B2GP-PLYP-D3(BJ), by up to 0.69 eV. The relaxed Ni(dmamp)⁻ is taken as the triplet in every method. In the reference determinant of B2GP-PLYP-D3(BJ), Ni(dmamp) is a mixture of spins (⟨S²⟩ is 1.64, against 0.75 for a pure doublet), which makes B2GP-PLYP-D3(BJ) less sure. Its own record has more doubts.", "ωB97M-V": 0.25, "PBE0-D3(BJ)": 0.38, "r²SCAN-D4": 0.49, "B2GP-PLYP-D3(BJ)": 0.5}], "agreement": {"margin": 0.05, "all methods": {"on_each_member's_sign": {"agree": 20, "disagree": 0}, "on_each_pair's_order": {"agree": 117, "disagree": 45, "too_close_to_tell": 28}}, "PBE0-D3(BJ) against ωB97M-V": {"on_each_member's_sign": {"agree": 20, "disagree": 0}, "on_each_pair's_order": {"agree": 169, "disagree": 0, "too_close_to_tell": 21}, "mean_difference": 0.108, "mean_absolute_difference_as_percent_of_the_mean_size": 14.7, "mean_absolute_difference_in_changes_between_members_as_percent_of_their_mean_size": 9.4}, "r²SCAN-D4 against ωB97M-V": {"on_each_member's_sign": {"agree": 20, "disagree": 0}, "on_each_pair's_order": {"agree": 155, "disagree": 4, "too_close_to_tell": 31}, "mean_difference": 0.224, "mean_absolute_difference_as_percent_of_the_mean_size": 30.3, "mean_absolute_difference_in_changes_between_members_as_percent_of_their_mean_size": 18.2}, "B2GP-PLYP-D3(BJ) against ωB97M-V": {"on_each_member's_sign": {"agree": 20, "disagree": 0}, "on_each_pair's_order": {"agree": 137, "disagree": 31, "too_close_to_tell": 22}, "mean_difference": 0.0245, "mean_absolute_difference_as_percent_of_the_mean_size": 32.2, "mean_absolute_difference_in_changes_between_members_as_percent_of_their_mean_size": 70.0}, "CCSD(T) against ωB97M-V": {"on_each_member's_sign": {"agree": 16, "disagree": 0}, "on_each_pair's_order": {"agree": 93, "disagree": 9, "too_close_to_tell": 18}, "mean_difference": 0.0294, "mean_absolute_difference_as_percent_of_the_mean_size": 9.6, "mean_absolute_difference_in_changes_between_members_as_percent_of_their_mean_size": 26.0}}}, {"quantity": "the peak of the total cross section for ionisation by electrons, in Å²", "methods_and_checks": ["The binary-encounter-Bethe (BEB) model, on PySCF's Hartree–Fock orbitals with its threshold moved to DFT's ionisation energy, or on G₀W₀'s levels from ωB97X-D3(BJ). Both have core potentials beyond Ne. On 1 measured peak cross section of a transition metal's compound, BEB on Hartree–Fock's levels is off by 0.30 Å² (2.0%), but that is too few to judge."], "members": [{"member": "NiCp (X = Cp)", "BEB on Hartree–Fock's levels": 14.3, "BEB on G₀W₀'s levels": 16.6}, {"member": "Ni(MeCp) (X = MeCp, methylcyclopentadienyl)", "BEB on Hartree–Fock's levels": 16.8, "BEB on G₀W₀'s levels": 19.9}, {"member": "Ni(EtCp) (X = EtCp, ethylcyclopentadienyl)", "BEB on Hartree–Fock's levels": 18.9, "BEB on G₀W₀'s levels": 22.7}, {"member": "Ni(allyl) (X = allyl, allyl)", "BEB on Hartree–Fock's levels": 10.8, "BEB on G₀W₀'s levels": 13.4}, {"member": "NiH (X = H)", "note": "Hartree–Fock's electronic state is only partly like DFT's, so the sum on its levels is rougher than usual. In the reference determinant of B2GP-PLYP-D3(BJ), NiH is a mixture of spins (⟨S²⟩ is 1.41, against 0.75 for a pure doublet), which makes B2GP-PLYP-D3(BJ) less sure.", "BEB on Hartree–Fock's levels": 3.8, "BEB on G₀W₀'s levels": 4.76}, {"member": "NiMe (X = Me)", "note": "Hartree–Fock's electronic state is only partly like DFT's, so the sum on its levels is rougher than usual. In the reference determinant of B2GP-PLYP-D3(BJ), NiMe is a mixture of spins (⟨S²⟩ is 1.45, against 0.75 for a pure doublet), which makes B2GP-PLYP-D3(BJ) less sure.", "BEB on Hartree–Fock's levels": 6.27, "BEB on G₀W₀'s levels": 7.79}, {"member": "NiF (X = F)", "note": "In r²SCAN-D4, NiF slid away from the electronic state that it started in.", "BEB on Hartree–Fock's levels": 4.93, "BEB on G₀W₀'s levels": 6.11}, {"member": "NiCl (X = Cl)", "note": "Hartree–Fock's electronic state is only partly like DFT's, so the sum on its levels is rougher than usual. In the reference determinant of B2GP-PLYP-D3(BJ), NiCl is a mixture of spins (⟨S²⟩ is 1.59, against 0.75 for a pure doublet), which makes B2GP-PLYP-D3(BJ) less sure. Its own record has more doubts.", "BEB on Hartree–Fock's levels": 7.16, "BEB on G₀W₀'s levels": 7.28}, {"member": "NiBr (X = Br)", "BEB on Hartree–Fock's levels": 7.65, "BEB on G₀W₀'s levels": 7.81}, {"member": "NiI (X = I)", "BEB on Hartree–Fock's levels": 9.02, "BEB on G₀W₀'s levels": 8.85}, {"member": "Ni(NH2) (X = NH2, amido)", "note": "Hartree–Fock settled in another electronic state than DFT's, so the sum on its levels is rougher than usual. In the reference determinant of CCSD(T), Ni(NH2) is a mixture of spins (⟨S²⟩ is 1.24, against 0.75 for a pure doublet), which makes CCSD(T) and B2GP-PLYP-D3(BJ) less sure. Its own record has more doubts.", "BEB on Hartree–Fock's levels": 6.31, "BEB on G₀W₀'s levels": 7.9}, {"member": "Ni(NMe2) (X = NMe2, dimethylamido)", "note": "Hartree–Fock settled in another electronic state than DFT's, so the sum on its levels is rougher than usual. In the reference determinant of CCSD(T), Ni(NMe2) is a mixture of spins (⟨S²⟩ is 1.38, against 0.75 for a pure doublet), which makes CCSD(T) and B2GP-PLYP-D3(BJ) less sure. Its own record has more doubts.", "BEB on Hartree–Fock's levels": 11.1, "BEB on G₀W₀'s levels": 13.9}, {"member": "Ni(OH) (X = OH, hydroxo)", "note": "Hartree–Fock settled in another electronic state than DFT's, so the sum on its levels is rougher than usual. In the reference determinant of CCSD(T), Ni(OH) is a mixture of spins (⟨S²⟩ is 1.36, against 0.75 for a pure doublet), which makes CCSD(T) and B2GP-PLYP-D3(BJ) less sure. Its own record has more doubts.", "BEB on Hartree–Fock's levels": 5.36, "BEB on G₀W₀'s levels": 6.8}, {"member": "Ni(OMe) (X = OMe, methoxo)", "note": "Hartree–Fock settled in another electronic state than DFT's, so the sum on its levels is rougher than usual. In the reference determinant of CCSD(T), Ni(OMe) is a mixture of spins (⟨S²⟩ is 1.41, against 0.75 for a pure doublet), which makes CCSD(T) and B2GP-PLYP-D3(BJ) less sure. Its own record has more doubts.", "BEB on Hartree–Fock's levels": 7.64, "BEB on G₀W₀'s levels": 9.7}, {"member": "Ni(O2CH) (X = O2CH, formato)", "BEB on Hartree–Fock's levels": 7.87, "BEB on G₀W₀'s levels": 9.92}, {"member": "Ni(OAc) (X = OAc, acetato)", "BEB on Hartree–Fock's levels": 10.3, "BEB on G₀W₀'s levels": 12.8}, {"member": "Ni(acac) (X = acac, acetylacetonato)", "note": "Hartree–Fock settled in another electronic state than DFT's, so the sum on its levels is rougher than usual.", "BEB on Hartree–Fock's levels": 15.4, "BEB on G₀W₀'s levels": 20.5}, {"member": "Ni(iPr-amd) (X = iPr-amd, N,N'-diisopropylacetamidinato)", "BEB on Hartree–Fock's levels": 27.5, "BEB on G₀W₀'s levels": 32.9}, {"member": "Ni(dmap) (X = dmap, 1-dimethylamino-2-propoxo)", "note": "Hartree–Fock settled in another electronic state than DFT's, so the sum on its levels is rougher than usual. In the reference determinant of B2GP-PLYP-D3(BJ), Ni(dmap) is a mixture of spins (⟨S²⟩ is 1.64, against 0.75 for a pure doublet), which makes B2GP-PLYP-D3(BJ) less sure. Its own record has more doubts.", "BEB on Hartree–Fock's levels": 19.5, "BEB on G₀W₀'s levels": 23.9}, {"member": "Ni(dmamp) (X = dmamp, 1-dimethylamino-2-methyl-2-propoxo)", "note": "Hartree–Fock settled in another electronic state than DFT's, so the sum on its levels is rougher than usual. In the reference determinant of B2GP-PLYP-D3(BJ), Ni(dmamp) is a mixture of spins (⟨S²⟩ is 1.64, against 0.75 for a pure doublet), which makes B2GP-PLYP-D3(BJ) less sure. Its own record has more doubts.", "BEB on Hartree–Fock's levels": 21.9, "BEB on G₀W₀'s levels": 26.9}], "agreement": {"BEB on G₀W₀'s levels against BEB on Hartree–Fock's levels": {"on_each_member's_sign": {"agree": 20, "disagree": 0}, "on_each_pair's_order": {"agree": 183, "disagree": 7}, "mean_difference": 2.4, "mean_absolute_difference_as_percent_of_the_mean_size": 20.8, "mean_absolute_difference_in_changes_between_members_as_percent_of_their_mean_size": 26.6}}}, {"quantity": "the mean static electronic polarisability, in Å³", "methods_and_checks": ["ωB97M-V without its VV10 term, in PySCF, with all electrons in x2c-TZVPPall and diffuse functions. The polarisability is the electronic part alone, from the dipole in small static fields. The check that follows covers only the members that are marked as within it. On 16 measured polarisabilities (of hydrides, halides, three metallocenes and OsO4), ωB97M-V is off by a mean of 0.31 Å³ (3.6%), which passes the limit of 6% that was set beforehand, as do its trends."], "members": [{"member": "NiCp (X = Cp)", "ωB97M-V": 11.5}, {"member": "Ni(MeCp) (X = MeCp, methylcyclopentadienyl)", "ωB97M-V": 13.5}, {"member": "Ni(EtCp) (X = EtCp, ethylcyclopentadienyl)", "ωB97M-V": 15.3}, {"member": "Ni(allyl) (X = allyl, allyl)", "ωB97M-V": 9.77}, {"member": "NiH (X = H)", "note": "In the reference determinant of B2GP-PLYP-D3(BJ), NiH is a mixture of spins (⟨S²⟩ is 1.41, against 0.75 for a pure doublet), which makes B2GP-PLYP-D3(BJ) less sure.", "ωB97M-V": 5.64}, {"member": "NiMe (X = Me)", "note": "In the reference determinant of B2GP-PLYP-D3(BJ), NiMe is a mixture of spins (⟨S²⟩ is 1.45, against 0.75 for a pure doublet), which makes B2GP-PLYP-D3(BJ) less sure.", "ωB97M-V": 7.68}, {"member": "NiF (X = F)", "note": "It has no value, since the dipole didn't change linearly with the field. In r²SCAN-D4, NiF slid away from the electronic state that it started in."}, {"member": "NiCl (X = Cl)", "note": "In the reference determinant of B2GP-PLYP-D3(BJ), NiCl is a mixture of spins (⟨S²⟩ is 1.59, against 0.75 for a pure doublet), which makes B2GP-PLYP-D3(BJ) less sure. In ωB97M-V and B2GP-PLYP-D3(BJ), NiCl slid away from the electronic state that it started in.", "ωB97M-V": 6.28}, {"member": "NiBr (X = Br)", "ωB97M-V": 7.5}, {"member": "NiI (X = I)", "ωB97M-V": 9.59}, {"member": "Ni(NH2) (X = NH2, amido)", "note": "In the reference determinant of CCSD(T), Ni(NH2) is a mixture of spins (⟨S²⟩ is 1.24, against 0.75 for a pure doublet), which makes CCSD(T) and B2GP-PLYP-D3(BJ) less sure. In B2GP-PLYP-D3(BJ), Ni(NH2) slid away from the electronic state that it started in.", "ωB97M-V": 6.94}, {"member": "Ni(NMe2) (X = NMe2, dimethylamido)", "note": "In the reference determinant of CCSD(T), Ni(NMe2) is a mixture of spins (⟨S²⟩ is 1.38, against 0.75 for a pure doublet), which makes CCSD(T) and B2GP-PLYP-D3(BJ) less sure. In B2GP-PLYP-D3(BJ), Ni(NMe2) slid away from the electronic state that it started in.", "ωB97M-V": 11.5}, {"member": "Ni(OH) (X = OH, hydroxo)", "note": "In the reference determinant of CCSD(T), Ni(OH) is a mixture of spins (⟨S²⟩ is 1.36, against 0.75 for a pure doublet), which makes CCSD(T) and B2GP-PLYP-D3(BJ) less sure. In B2GP-PLYP-D3(BJ), Ni(OH) slid away from the electronic state that it started in.", "ωB97M-V": 5.68}, {"member": "Ni(OMe) (X = OMe, methoxo)", "note": "In the reference determinant of CCSD(T), Ni(OMe) is a mixture of spins (⟨S²⟩ is 1.41, against 0.75 for a pure doublet), which makes CCSD(T) and B2GP-PLYP-D3(BJ) less sure. In B2GP-PLYP-D3(BJ), Ni(OMe) slid away from the electronic state that it started in.", "ωB97M-V": 7.96}, {"member": "Ni(O2CH) (X = O2CH, formato)", "ωB97M-V": 6.16}, {"member": "Ni(OAc) (X = OAc, acetato)", "ωB97M-V": 8.16}, {"member": "Ni(acac) (X = acac, acetylacetonato)", "ωB97M-V": 14.4}, {"member": "Ni(iPr-amd) (X = iPr-amd, N,N'-diisopropylacetamidinato)", "ωB97M-V": 21.9}, {"member": "Ni(dmap) (X = dmap, 1-dimethylamino-2-propoxo)", "note": "In the reference determinant of B2GP-PLYP-D3(BJ), Ni(dmap) is a mixture of spins (⟨S²⟩ is 1.64, against 0.75 for a pure doublet), which makes B2GP-PLYP-D3(BJ) less sure. In B2GP-PLYP-D3(BJ), Ni(dmap) slid away from the electronic state that it started in.", "ωB97M-V": 15.4}, {"member": "Ni(dmamp) (X = dmamp, 1-dimethylamino-2-methyl-2-propoxo)", "note": "In the reference determinant of B2GP-PLYP-D3(BJ), Ni(dmamp) is a mixture of spins (⟨S²⟩ is 1.64, against 0.75 for a pure doublet), which makes B2GP-PLYP-D3(BJ) less sure. In B2GP-PLYP-D3(BJ), Ni(dmamp) slid away from the electronic state that it started in.", "ωB97M-V": 17.1}]}]}